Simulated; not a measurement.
{"formula": "NiV2O6", "space_group": "C2/c", "property": "orbital make-up of the electronic states", "method": {"name": "r²SCAN+U (U = 2.4 eV on Ni and 1 eV on V), with Löwdin's projections of the states", "program": "our DFT code", "known_error": "In our tests on eleven compounds of Cr to Ni, VASP's U, which acts on other orbitals than our DFT code's, gave the d states 1 to 9 points more of the valence edge, in one made the lowest empty state another band's, and moved the d states' centre up by up to 0.4 eV and the anion's p down by up to 0.6 in the five where those were compared, while another choice of orbitals often changes a share by 10 to 60% of itself."}, "notes": ["Our DFT code projects the states on free atoms' orbitals, made orthogonal by Löwdin's method, and our own script averages over energy, so counts and shares are approximate.", "A shell's centre is the mean energy of the middle 80% of its filled states, over all its element's atoms, and its marks are the means around their 10% and 90% points. Its count includes its share of the bonds, so a formally empty shell has one too.", "What a shell has below the lowest energy that is counted, as in the 2s bands of N, O and F, is left out, so its count can be short.", "Energies are from the valence-band top, and states are counted down to −12 eV. A shell may have gaps between its marks, so its centre is a mean and needn't be a level. Weight in a distant band can pull a mark far out, and the centre too.", "The U lowers the filled states of the shell that it acts on and raises the empty ones, so these figures depend on its size.", "The shares of the highest filled and the lowest empty state are means over any states that are degenerate with them. Those within 0.3 eV can differ, since a flatter band nearby can outweigh that state.", "The rest of the states lies in shells that aren't named, such as most elements' outer s, or in no orbital, as between the atoms. Most metals' empty p shells aren't projected on, so their neighbours' counts and shares take in part of that weight.", "The remaining notes are on the crystal's structure and ground state.", "In our tests on oxides of divalent Mn or Ni, the gap in r²SCAN with a U was mostly too narrow, by up to 1.8 eV.", "r²SCAN+U can choose the wrong magnetic order, or give one to a crystal that really has none."], "caution": "The crystal's structure or ground state is in some doubt; see the notes after the results.", "structure": {"cell": {"a": 9.902, "b": 8.893, "c": 5.742, "beta": 110.99}, "sites": [["Ni", "4e", 0, 0.0833, 0.25], ["V", "8f", 0.2039, 0.4078, 0.2427], ["O", "8f", 0.1138, 0.0809, 0.6392], ["O", "8f", 0.1386, 0.4896, 0.9436], ["O", "8f", 0.1466, 0.2331, 0.2248]], "relaxed_in": "r²SCAN+U (U = 2.4 eV on Ni and 1 eV on V)", "starting_structure": "a calculated one from the Materials Project"}, "values": {"filled_shells": {"Ni 3d": {"electrons_per_atom": 8.1, "centre_eV": -2.28, "lower_mark_eV": -4.8, "upper_mark_eV": -0.5}, "V 3d": {"electrons_per_atom": 2.9, "centre_eV": -3.41, "lower_mark_eV": -4.7, "upper_mark_eV": -1.4}, "O 2p": {"electrons_per_atom": 4.8, "centre_eV": -2.5, "lower_mark_eV": -4.5, "upper_mark_eV": -0.5}}, "shares_within_0.3_eV_of_the_valence_band_top_percent": {"O 2p": 68, "Ni 3d": 26, "V 3d": 4, "the rest": 2}, "shares_within_0.3_eV_of_the_conduction_band_bottom_percent": {"V 3d": 72, "O 2p": 18, "Ni 3d": 6, "the rest": 4}, "shares_of_the_highest_filled_state_percent": {"O 2p": 74, "Ni 3d": 21, "V 3d": 3, "the rest": 2}, "shares_of_the_lowest_empty_state_percent": {"V 3d": 78, "O 2p": 19, "the rest": 3}, "other_spins_edge_below_the_valence_band_top_eV": 0.09, "other_spins_edge_above_the_conduction_band_bottom_eV": 0.01, "top_and_bottom_have_opposite_spins": false}, "ground_state": {"method": "r²SCAN+U", "program": "our DFT code", "energy_above_hull_meV_per_atom": 0, "magnetic_order": "ferromagnetic", "kind_of_order_is_decided_in_this_method": false}, "notes_on_the_results": {"notes": ["The remaining notes are on the crystal's structure and ground state.", "The magnetic order is undecided, since the lowest states are too close to rank with confidence.", "The gap depends on the order: in r²SCAN+U and on the same k-points, another state, with opposed spins and no net moment, has a gap that is 0.08 eV wider."]}, "run_times": {"this_property": ["Our DFT code, r²SCAN+U single point with density of states (18 atoms, 80 k-points, 891-point k-mesh for the density of states, spin-polarised): 48 s on 16 vCPUs (AMD EPYC)."]}}